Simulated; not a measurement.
{"formula": "K3Zn2F7", "space_group": "I4/mmm", "property": "point defect", "of": {"defect": "In on Zn's site"}, "method": {"name": "r²SCAN supercell at one k-point, searched from several starting structures in PBEsol, corrected for its size, and set against HSE06's band edges", "program": "VASP 6.6.1, with our DFT code for the band edges and the permittivity, and pydefect 0.10.1 for the correction"}, "notes": ["Charges from +1 to −1 were calculated, in a supercell of 108 atoms whose images lie 12.1 Å apart. There, at one mean-value k-point, away from Γ, VASP relaxed twelve defect structures with PBEsol, and then, with r²SCAN, the best at each charge that the defect held. A relaxation stops, often at its first step in the second functional, once it is predicted to gain under 4 meV more in the first or 8 meV in the second, and that gain is counted. One that runs out of steps may have up to 50 meV left. The size correction (after Kumagai and Oba) uses a static permittivity of 5.9 to 8.2 by axis.", "The remaining notes are on the crystal's structure and ground state.", "The gap of a halide in r²SCAN is typically 25 to 35% too narrow, by our tests."], "caution": "Some of these results are doubtful; see the notes after them.", "values": {"host_band_gap_eV": 6.63, "stable_charges": [1, -1], "transition_levels": [{"charges": "+1/-1", "above_valence_band_eV": 5.12, "below_conduction_band_eV": 1.51}], "formation_energy_with_fermi_level_at_valence_band_top_eV": {"+1": -3.37, "0": 2.18, "-1": 6.87}, "formation_energy_with_fermi_level_in_mid_gap_eV": -0.06, "growth_for_these_energies": {"favours_the_defect": "most", "chemical_potentials_from_elements_at_0_K_eV": {"In": 0.0, "Zn": -0.16}, "in_equilibrium_with": ["elemental In", "solid K₄Zn₃F₁₀ from Alexandria", "solid K₃InF₆ from OQMD"]}, "capture_of_a_carrier": {"charge_before": -1, "captures": "hole", "zero_phonon_line_eV": 4.69, "relaxation_energy_eV": 2.32, "mean_phonon_energy_meV": null, "huang_rhys_factor": null, "classical_barrier_to_nonradiative_capture_eV": null, "emission_peak_if_radiative_eV": 2.37, "emission_width_at_300_K_eV": 0.87}}, "structure": {"cell": {"a": 4.05, "c": 21.085}, "sites": [["K", "2a", 0, 0, 0], ["K", "4e", 0, 0, 0.1844], ["Zn", "4e", 0, 0, 0.4035], ["F", "2b", 0, 0, 0.5], ["F", "4e", 0, 0, 0.3083], ["F", "8g", 0, 0.5, 0.0949]], "relaxed_in": "r²SCAN", "starting_structure": "a measured one from the Crystallography Open Database"}, "ground_state": {"method": "r²SCAN", "program": "our DFT code", "energy_above_hull_meV_per_atom": 0, "magnetic_order": "none"}, "notes_on_the_results": {"notes": ["Aligned by the mean electrostatic potential, HSE06's valence-band top lies 1.32 eV below r²SCAN's, and its conduction-band bottom 0.42 eV above r²SCAN's, whose gap is 4.89 eV with the supercell's settings. Unless it is said below, a deep level stays put while those edges move, so its depth changes by that edge's shift.", "The level (+1/−1) takes more than one electron at once (negative U), and there the charge 0 lies 0.43 eV higher.", "At a charge of +1, it has 6 F at 2.06 Å, where Zn had 6 F at 2.01 to 2.04 Å. At a charge of −1, it has 5 F at 2.28 to 2.56 Å, where Zn had 6 F at 2.01 to 2.04 Å (of which 1 F is now 3.09 Å away), and lies 1.0 Å off the site, and one F atom has moved 2.0 Å away from the defect's site.", "At a charge of −1 the defect can capture a hole from the valence-band top, which frees 4.69 eV. The atoms then rearrange, by 13.6 amu^½ Å in mass-weighted distance, and give 2.32 eV to phonons, so the emission peaks at 2.37 eV. Of that relaxation, 0.55 eV is the correction for the cell's size, mostly for the ions' polarisation beyond it. The motion and its forces are only those within the cell. An atom moves by 1.5 Å or more, so that distance is too long if a like site lies nearer. By the forces that set off that motion, the phonons' mean energy is 33 meV, and so the Huang–Rhys factor is 71. That makes the band 0.65 eV wide at half its height in the cold, and 0.87 eV at 300 K. The two states' parabolas cross 0.60 eV up, which is the classical barrier to capture without light. Any error in HSE06's gap passes into these energies. This capture is at the level (0/−1), 4.69 eV above the valence-band top and 1.94 eV below the conduction-band bottom. That isn't among the levels above, since the state at a charge of 0 misses being stable by 0.43 eV where it comes nearest. In that state, with one unpaired electron and 48% of the atoms' spin on one In, it has 6 F at 2.16 to 2.20 Å, where Zn had 6 F at 2.01 to 2.04 Å. One pair of parabolas doesn't describe so long a move, so the phonons' energy, the Huang–Rhys factor and the barrier can't be trusted. The hole is taken from its band's edge, though by this method it first traps itself in this crystal, by 0.93 eV, which would lower the zero-phonon line by as much. In our tests in GaN, this method's emission peaks were 0.15 to 0.9 eV too low.", "F₂ is taken as no richer than at 1000 K and 1 bar, and all else is at 0 K. With the Fermi level less than 3.37 eV above the valence-band top its energy is below zero, so it would form until it had pushed the Fermi level back.", "Only the nearest neighbours are listed, so longer bonds may be left out. HSE06 often makes so wide a gap too narrow, by a few tenths of an eV or, in the widest, by over 2 eV, so levels may lie further from one edge or both than is given, and one just inside the true gap may be missed. The edges' error also passes into the formation energies of charged states, and of those with a shallow or localised carrier."], "on_the_method": {"known_error": "Twenty donors' levels were 0.15 eV from measured ones on average, but the seven deeper than 0.1 eV were 0.4 off and the worst 1.4; formation energies were 0.5 eV off for Schottky and Frenkel pairs, nearly all in halides, and a like calculation of neutral oxygen vacancies was 0.8 eV off."}}, "run_times": {"this_property": ["Our DFT code, r²SCAN single point (12 atoms, 64 k-points): 5 s on 4 vCPUs (Intel Xeon 6975P-C).", "Our DFT code, HSE06 single point with band energies (12 atoms, 49 k-points, bands at 2 k-points): 28 s on 16 vCPUs (AMD EPYC).", "Our DFT code, r²SCAN single point with band energies (12 atoms, 147 k-points, bands at 4 k-points): 5 s on 4 vCPUs (Intel Xeon 6975P-C).", "Our DFT code, r²SCAN DFPT Γ-point phonons, permittivity and Born charges with their ground state (12 atoms, 64 k-points, further k-points of its own for the field's response): 53 s on 4 vCPUs (Intel Xeon 6975P-C).", "pydefect, finite-size charge corrections, 12 runs: 2 to 4 s each on 4 vCPUs (AMD EPYC), summing to 36 s.", "Its runs, timed or not, include those on the perfect crystal, and any on an element, but not those behind its hull of competing phases."]}}